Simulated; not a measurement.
{"material": "amorphous La₀.₉Nb₀.₁O₁.₆ on GaN", "family": "amorphous insulators on GaN and silicon carbide", "design": {"channel": "GaN", "host": "La", "guest": "Nb", "share": 0.1, "nitrogen": 0}, "what": "one cell of amorphous La₀.₉Nb₀.₁O₁.₆", "formula": "La32Nb4O58", "method": "Quenched from the melt with the learned potential PET-MAD, which also gave the vibrations, and relaxed with its cell in r²SCAN (our DFT code). The gap with vibrations is from one snapshot, so its difference from the gap at rest is noisy. A gap is at Γ. It passes over one filled level for every 20 anions, and up to as many empty ones that are spread over fewer than ten atoms. The optical permittivity is from r²SCAN in VASP.", "check_against_measurements": {"summary": "Barriers for holes were compared with 18 photoemission values from three groups, mostly of simple oxides on GaN. A change of insulator within one group's values was 0.63 eV off, against 1.03 eV for predicting no change, but among the metal oxides alone it was hardly better than predicting no change. Barriers for electrons failed the same check (1.6 eV off, no better than no change), and oxynitrides, the interface's own dipole and the other properties are unchecked.", "properties": {"barrier for holes": {"bar": "missed, with an error in a change of 0.63 eV, where 0.5 was allowed and predicting no change gives 1.03", "least_change_taken_as_resolved": "0.65 eV"}}, "failed": {"barrier for electrons": "an error in a change of 1.63 eV, against a bar of 0.50 and 1.60 for predicting no change"}}, "known_limit": "Against 12 measured cases on GaN and SiC, ten of this method's conduction edges were within about 0.8 eV, as often high as low. MgO's was about 3 eV too low, and that of an oxide of Al and Ti 1.5 eV too high. So a change in the barrier for electrons between insulators was no better than predicting none.", "caveats": ["By our own rule, a cell is partly crystallised if its cations' strongest Bragg peak is over half a perfect crystal's. Glassy ones have 0.15 to 0.4 of it, and some lie between.", "The hybrid's gaps of these glasses can miss those of real films by about 2 eV either way. Silica's is 9.9 eV against a measured 8.9 (Afanas'ev and Stesmans, 2000), and MgO's barriers on GaN are 2.3 eV for holes and 0.1 for electrons, against a measured 1.2 and 2.8 (Supardan and colleagues, 2019)."], "quench_ps": 13.8, "partly_crystallised": true, "density_g_cm3": 5.757, "optical_permittivity_zz": 4.07, "gap_ev": {"r2scan": 3.599, "hse06": 4.588, "dielectric_dependent_pbe0": 5.294, "dielectric_dependent_pbe0_with_vibrations": 5.085}, "cations": {"La": {"anions_around": 6.25, "median_bond_angstrom": 2.462}, "Nb": {"anions_around": 4.75, "median_bond_angstrom": 1.922}}, "largest_force_left_ev_angstrom": 0.032, "structure_from_learned_potential": {"lattice_angstrom": [[11.776, 0.0, 0.0], [0.0, 11.776, 0.0], [0.0, 0.0, 11.776]], "sites_fractional": [["O", 0.7286, 0.361, 0.6993], ["La", 0.2279, 0.8911, 0.6767], ["Nb", 0.0315, 0.3153, 0.1371], ["O", 0.7927, 0.8244, 0.0082], ["La", 0.7488, 0.6343, 0.9417], ["La", 0.2282, 0.1429, 0.2692], ["O", 0.0456, 0.0008, 0.7379], ["O", 0.6722, 0.1948, 0.0602], ["O", 0.9364, 0.0231, 0.9695], ["O", 0.6031, 0.9944, 0.5633], ["La", 0.4449, 0.5943, 0.1894], ["O", 0.602, 0.241, 0.2774], ["La", 0.2278, 0.2643, 0.6315], ["O", 0.5466, 0.3035, 0.8344], ["La", 0.6188, 0.1742, 0.693], ["La", 0.7181, 0.5679, 0.4132], ["La", 0.1484, 0.8071, 0.3795], ["O", 0.1206, 0.3442, 0.0014], ["La", 0.3895, 0.3454, 0.9352], ["O", 0.2314, 0.9544, 0.2281], ["Nb", 0.8736, 0.7289, 0.6195], ["La", 0.7451, 0.3281, 0.899], ["O", 0.8587, 0.1259, 0.5638], ["O", 0.8847, 0.5837, 0.5626], ["O", 0.5807, 0.0069, 0.8283], ["O", 0.7897, 0.1391, 0.8114], ["O", 0.994, 0.2203, 0.75], ["O", 0.6766, 0.4618, 0.0145], ["Nb", 0.5492, 0.1448, 0.1623], ["O", 0.1505, 0.7415, 0.7844], ["La", 0.9634, 0.6428, 0.1904], ["O", 0.8847, 0.709, 0.7757], ["O", 0.3098, 0.6204, 0.0354], ["O", 0.4994, 0.2421, 0.5678], ["O", 0.8808, 0.4731, 0.8599], ["O", 0.3103, 0.4321, 0.5779], ["O", 0.8184, 0.4021, 0.3736], ["O", 0.3872, 0.8656, 0.0371], ["La", 0.5772, 0.8423, 0.7001], ["La", 0.47, 0.3618, 0.4132], ["La", 0.9934, 0.8464, 0.879], ["La", 0.6884, 0.8063, 0.1856], ["O", 0.3295, 0.8814, 0.4772], ["O", 0.0341, 0.8295, 0.2095], ["O", 0.0694, 0.6262, 0.3411], ["La", 0.7806, 0.9538, 0.4806], ["O", 0.1886, 0.9592, 0.9298], ["La", 0.2038, 0.7986, 0.0782], ["La", 0.9604, 0.0108, 0.1843], ["O", 0.1091, 0.4551, 0.7441], ["O", 0.2206, 0.6636, 0.5185], ["O", 0.5878, 0.4776, 0.2794], ["O", 0.3006, 0.7344, 0.261], ["O", 0.5743, 0.692, 0.055], ["O", 0.3938, 0.869, 0.7849], ["La", 0.1069, 0.1395, 0.9091], ["La", 0.413, 0.6785, 0.4654], ["O", 0.5554, 0.5185, 0.5113], ["O", 0.2941, 0.2214, 0.439], ["O", 0.5426, 0.7416, 0.3137], ["La", 0.731, 0.3772, 0.1919], ["O", 0.8987, 0.2383, 0.1927], ["O", 0.352, 0.5041, 0.3424], ["O", 0.2993, 0.0715, 0.6511], ["O", 0.7291, 0.7629, 0.5565], ["La", 0.0597, 0.5181, 0.9225], ["Nb", 0.9071, 0.0819, 0.7118], ["O", 0.586, 0.9903, 0.1241], ["O", 0.1069, 0.3364, 0.2726], ["O", 0.2888, 0.2111, 0.8507], ["O", 0.0341, 0.6947, 0.0073], ["O", 0.4382, 0.0849, 0.2838], ["La", 0.2529, 0.5852, 0.6998], ["O", 0.0608, 0.3384, 0.5245], ["La", 0.7312, 0.011, 0.9583], ["O", 0.0445, 0.0878, 0.3451], ["La", 0.418, 0.8934, 0.2356], ["O", 0.7786, 0.6424, 0.2391], ["O", 0.4242, 0.1893, 0.0737], ["O", 0.9668, 0.824, 0.5355], ["O", 0.0938, 0.1585, 0.1122], ["La", 0.1731, 0.4833, 0.4193], ["La", 0.554, 0.493, 0.7026], ["La", 0.9282, 0.4079, 0.6694], ["La", 0.4182, 0.0641, 0.4958], ["O", 0.8262, 0.9357, 0.7048], ["La", 0.4373, 0.702, 0.9109], ["O", 0.6217, 0.6629, 0.8041], ["O", 0.9454, 0.4507, 0.104], ["O", 0.4443, 0.6829, 0.6553], ["O", 0.7932, 0.9511, 0.2906], ["La", 0.3878, 0.0187, 0.9099], ["O", 0.3988, 0.5083, 0.8271], ["La", 0.9406, 0.2452, 0.4053]]}, "structure_after_r2scan": {"lattice_angstrom": [[11.74, 0.015, 0.576], [0.015, 11.58, 0.174], [0.576, 0.174, 12.219]], "sites_fractional": [["O", 0.7173, 0.3727, 0.6894], ["La", 0.2515, 0.8746, 0.6706], ["Nb", 0.0454, 0.3202, 0.1398], ["O", 0.7915, 0.8171, 0.002], ["La", 0.7282, 0.6423, 0.9394], ["La", 0.2347, 0.1434, 0.271], ["O", 0.0539, 0.992, 0.7339], ["O", 0.6784, 0.1987, 0.0583], ["O", 0.9314, 0.0262, 0.9874], ["O", 0.6208, 0.993, 0.5599], ["La", 0.4969, 0.5618, 0.179], ["O", 0.5809, 0.2385, 0.2685], ["La", 0.2293, 0.2448, 0.6259], ["O", 0.5272, 0.3218, 0.834], ["La", 0.6313, 0.1757, 0.6817], ["La", 0.7342, 0.5553, 0.4267], ["La", 0.1423, 0.8094, 0.3765], ["O", 0.1286, 0.3619, 0.997], ["La", 0.3514, 0.3606, 0.9403], ["O", 0.2165, 0.965, 0.2153], ["Nb", 0.8813, 0.715, 0.625], ["La", 0.7004, 0.336, 0.9083], ["O", 0.8623, 0.117, 0.5756], ["O", 0.8942, 0.5699, 0.5698], ["O", 0.58, 0.0237, 0.8201], ["O", 0.8066, 0.1701, 0.8109], ["O", 0.021, 0.2125, 0.7347], ["O", 0.6649, 0.4703, 0.0506], ["Nb", 0.5405, 0.1454, 0.1548], ["O", 0.1456, 0.7335, 0.7834], ["La", 0.9712, 0.635, 0.2046], ["O", 0.885, 0.7022, 0.7771], ["O", 0.3802, 0.5266, 0.0417], ["O", 0.5109, 0.2334, 0.5653], ["O", 0.857, 0.4617, 0.8679], ["O", 0.309, 0.4218, 0.5732], ["O", 0.8277, 0.3933, 0.3705], ["O", 0.372, 0.8643, 0.027], ["La", 0.5686, 0.8453, 0.7002], ["La", 0.4719, 0.3668, 0.4263], ["La", 0.9901, 0.8455, 0.8776], ["La", 0.7024, 0.8188, 0.1892], ["O", 0.3334, 0.8857, 0.4369], ["O", 0.0172, 0.8313, 0.2209], ["O", 0.0596, 0.6234, 0.3544], ["La", 0.801, 0.9471, 0.4756], ["O", 0.1755, 0.9649, 0.9328], ["La", 0.1799, 0.828, 0.0811], ["La", 0.9633, 0.0245, 0.1903], ["O", 0.0904, 0.46, 0.748], ["O", 0.2182, 0.6657, 0.5101], ["O", 0.6168, 0.4711, 0.3022], ["O", 0.2709, 0.735, 0.2345], ["O", 0.5677, 0.7066, 0.0522], ["O", 0.3912, 0.8696, 0.7981], ["La", 0.0951, 0.1444, 0.9097], ["La", 0.4172, 0.687, 0.4504], ["O", 0.5529, 0.5305, 0.5194], ["O", 0.3084, 0.2137, 0.4333], ["O", 0.5399, 0.7469, 0.2933], ["La", 0.744, 0.36, 0.1987], ["O", 0.9133, 0.2352, 0.2042], ["O", 0.3689, 0.5117, 0.3434], ["O", 0.3158, 0.0566, 0.6296], ["O", 0.7402, 0.7605, 0.5773], ["La", 0.0304, 0.5225, 0.9192], ["Nb", 0.9186, 0.0809, 0.7149], ["O", 0.589, 0.9902, 0.1146], ["O", 0.1172, 0.3481, 0.2654], ["O", 0.2767, 0.2007, 0.8427], ["O", 0.0386, 0.6942, 0.0157], ["O", 0.4309, 0.0689, 0.2691], ["La", 0.24, 0.5778, 0.6855], ["O", 0.0657, 0.3386, 0.5232], ["La", 0.7339, 0.0143, 0.9456], ["O", 0.0381, 0.0819, 0.3529], ["La", 0.41, 0.8766, 0.2119], ["O", 0.7882, 0.6651, 0.2681], ["O", 0.4217, 0.2001, 0.0754], ["O", 0.9686, 0.8254, 0.5411], ["O", 0.1101, 0.1675, 0.1103], ["La", 0.1788, 0.4872, 0.4151], ["La", 0.5446, 0.4892, 0.703], ["La", 0.9231, 0.3922, 0.6837], ["La", 0.4395, 0.0588, 0.4725], ["O", 0.8321, 0.9483, 0.7688], ["La", 0.4201, 0.6882, 0.9268], ["O", 0.5952, 0.6585, 0.8095], ["O", 0.9438, 0.4486, 0.1103], ["O", 0.4242, 0.7347, 0.63], ["O", 0.7873, 0.9625, 0.2975], ["La", 0.3819, 0.0268, 0.9029], ["O", 0.369, 0.5216, 0.8136], ["La", 0.9511, 0.2492, 0.4139]]}, "run_times": ["r²SCAN and HSE06 on the channel's crystal in our DFT code (4 atoms): 11 s on 16 vCPUs (Intel Xeon).", "melt, quench and vibrations of the glass with PET-MAD, 6 runs (94 atoms): 1,575 to 2,378 s each on 4 vCPUs (AMD EPYC).", "r²SCAN relaxation of the glass in our DFT code, 6 runs (94 atoms): 323 to 930 s each on 16 vCPUs (Intel Xeon).", "levels of the glass in our DFT code, once with HSE06 and twice with dielectric-dependent PBE0, 6 runs (94 atoms): 277 to 584 s each on 16 vCPUs (AMD EPYC, Intel Xeon).", "melt and quench of the insulator on the channel with PET-MAD, 10 runs (276 atoms): 1,076 to 1,831 s each on 16 vCPUs (AMD EPYC).", "r²SCAN relaxation of the stack in our DFT code, 10 runs (366 atoms): 473 to 1,380 s each on 16 vCPUs (AMD EPYC, Intel Xeon)."]}